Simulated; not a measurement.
{"formula": "Mg2TaVO6", "space_group": "P2_1/m", "property": "magnetic ground state among collinear orders", "method": {"name": "r²SCAN+U (U = 1 eV on V)", "program": "dft", "known_error": "On oxides and halides with a U in our tests, it told rightly whether a magnet has a net moment or is an antiferromagnet in 158 of 184, missed measured ordered moments by 0.3 μB on average, and gave an order to 10 of 11 that really have none."}, "notes": ["The moments are spins alone, and a site's is that within a sphere whose radius is about 0.4 of its atom's shortest bond.", "The values with spin–orbit coupling rest on a further run, with no atom moved and the spins started along c. All the others leave it out.", "In our tests on oxides, the gap in r²SCAN with a U missed measured ones by 0.5 eV on average, and was about as often too wide as too narrow."], "caution": "Some of these results are doubtful; see the notes after them.", "values": {"magnetic_order": "antiferromagnetic", "kind_of_order_is_decided_in_this_method": true, "net_moment_μB_per_formula_unit": 0.0, "site_moments_μB": {"V": [1.52, -1.52]}, "with_spin_orbit": {"sizes_of_spin_moments_μB": {"V": 1.52}}, "without_it_on_the_same_k_points": {"sizes_of_spin_moments_μB": {"V": 1.52}}, "list_of_orders": [{"order": "the ground state's order (spins opposed in all of the V–V pairs at 3.76 Å, all at 5.15 Å and none at 5.35 Å)", "energy_meV_per_magnetic_atom": -5.9}, {"order": "spins opposed in all of the V–V pairs at 3.76 Å, none at 5.15 Å and all at 5.35 Å", "energy_meV_per_magnetic_atom": -5.5}, {"order": "spins opposed in all of the V–V pairs at 3.76 Å, none at 5.15 Å and none at 5.35 Å", "energy_meV_per_magnetic_atom": -4.3}, {"order": "spins opposed in all of the V–V pairs at 3.76 Å, all at 5.15 Å and all at 5.35 Å", "energy_meV_per_magnetic_atom": -3.6}, {"order": "parallel spins", "energy_meV_per_magnetic_atom": 0}]}, "structure": {"cell": {"a": 5.149, "b": 7.513, "c": 5.349, "beta": 90.84}, "sites": [["Mg", "2e", 0.0046, 0.25, 0.5387], ["Mg", "2e", 0.5189, 0.25, 0.0695], ["Ta", "2a", 0, 0, 0], ["V", "2d", 0.5, 0, 0.5], ["O", "2e", 0.1347, 0.25, 0.9387], ["O", "2e", 0.3778, 0.25, 0.4333], ["O", "4f", 0.1698, 0.5688, 0.6909], ["O", "4f", 0.3188, 0.5684, 0.1815]], "relaxed_in": "r²SCAN+U (U = 1 eV on V)", "starting_structure": "a calculated one from the Alexandria database"}, "ground_state": {"method": "r²SCAN+U", "program": "dft", "energy_above_hull_meV_per_atom": 91}, "notes_on_the_results": {"notes": ["By their coarse meshes of k-points, the list's energies can be several meV off.", "Spins are opposed in all of the V–V pairs at 3.76 Å and in all at 5.15 Å. The spins form alternating (120) layers, 3.0 Å apart.", "This is the lowest state found from 13 collinear starts. The list's distances and energies, per V, are from rougher runs with fewer k-points, on the structure relaxed from parallel spins. With the two compared states relaxed and with the full k-points, this state lies 6.9 meV per V below parallel spins. The list leaves out further states, from −2.5 up.", "The electrons with a U may settle in several states, and this is the lowest that a search found in this cell."]}}